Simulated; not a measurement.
{"formula": "YScGa4", "space_group": "Immm", "property": "optical response and colour of a metal", "method": {"name": "r²SCAN", "program": "dft", "known_error": "In our tests on 21 metals, its reflectance near 633 nm missed the measured one by 4 percentage points in the median, but by 19 to 28 in copper, TiN and AuAl₂, and in an earlier test by 38 in VN."}, "notes": ["The spectrum is that of independent particles, without local fields or spin–orbit coupling. The free electrons' damping isn't calculated, but taken as 0.1 eV. The transitions between bands are smeared by 0.1 eV, and their lifetimes, which would smooth peaks and dips, are left out.", "A reflectance is a flat surface's at normal incidence, and the colour is that of its mirror reflection in daylight. They and ε are means over polarisations. The film is free-standing and has that mean ε, and the sunlight is AM1.5G. The sphere is far smaller than the wavelength, and a value for a range is a mean over photon energy. The dip is the lowest clear local minimum from 390 to 750 nm, and its place is only rough.", "The lowest plasmon is taken as the first energy at which ε₁ rises through zero with an ε₂ under 2, or under 5 if that zero is sharp. The strongest peak of energy loss can lie far higher. Over 8 eV ε₁ often grazes zero, so the plasmon can be many eV wide, and another zero could have counted. Its energy hasn't been tested against measurement."], "caution": "The crystal's structure or ground state is in some doubt; see the notes after the results.", "values": {"unscreened_plasma_energy_of_free_electrons_eV": 4.64, "least_unscreened_plasma_energy_over_polarisations_eV": 3.91, "polarisation_of_plasmon_and_onset": "along a", "lowest_plasmon_eV": 14.26, "interband_onset_eV": null, "reflectance_percent": {"450 nm": 48, "550 nm": 47, "633 nm": 50, "650 nm": 51}, "permittivity_at_633_nm": {"ε1": 5.0, "ε2": 17}, "dip_in_reflectance": {"wavelength_nm": 500, "reflectance_percent": 44}, "interband_ε2": {"0.5 eV": 14, "0.75 eV": 10, "1 eV": 9.8, "1.25 eV": 12, "1.5 eV": 20, "2 eV": 17, "3 eV": 15, "5 eV": 9.7}, "colour_CIELAB": {"L*": 74, "a*": 3, "b*": 0, "C*": 3}, "sunlight_absorbed_by_an_opaque_piece_percent": 49, "daylight_through_a_10_nm_film_percent": 27, "width_of_hyperbolic_range_eV": 0.0, "absorption_of_a_small_sphere_in_water_um2_per_um3": {"400 to 700 nm": 13, "700 to 1350 nm": 6.4}, "mean_interband_ε2_from_800_to_2500_nm": 12}, "structure": {"cell": {"a": 4.13, "b": 7.971, "c": 7.186}, "sites": [["Y", "2a", 0, 0, 0], ["Sc", "2d", 0.5, 0, 0.5], ["Ga", "8l", 0, 0.2437, 0.3339]], "relaxed_in": "r²SCAN", "starting_structure": "a calculated one from the Alexandria database"}, "ground_state": {"method": "r²SCAN", "program": "dft", "energy_above_hull_meV_per_atom": 40, "magnetic_order": "none"}, "notes_on_the_results": {"notes": ["The free electrons' plasma energy is 4.64 eV (5.0 along a, 3.9 along b and 5.0 along c). The plasmon is given for light polarised along a, where the crystal conducts best. That polarisation's ε₁ first rises through zero at 0.99 eV, but with an ε₂ of 12 that is too damped to count as a plasmon. The lowest zero that is sharp, or has little loss, is the plasmon at 14.26 eV.", "Up to 8 eV, the mean ε₂ of the transitions between bands has a local peak of 24 at 1.6 eV. For light polarised along a, the ε₂ of the transitions between bands is already over 1 at 0.3 eV, the lowest energy that is looked at, so no onset is given. A clear window, in which it stays under 1 just above the plasmon, is looked for only where the plasmon lies under 5 eV.", "At 633 nm, by axis, ε is −0.13 + 17i along a, 15 + 17i along b and −0.35 + 17i along c. Depending on the polarisation, it reflects 51% along a, 47% along b and 52% along c, a contrast of 5 points.", "Between 0.5 and 5 eV, a small sphere of it in water absorbs with its most prominent peak at 1.04 eV, where its cross-section for each volume is 8.4 μm² per μm³ and ε is −4.7 + 10i for the polarisation that absorbs most. By 5 eV that cross-section has risen further, to 54. The sphere's plasmon needs ε₁ near −3.5 and a small ε₂.", "From 2.83 eV to 3.20 eV, ε₁ is negative for one polarisation and positive for another, and that is the widest of several such stretches. But to count as hyperbolic it has to be larger in size than ε₂ in both, and no such range is 0.05 eV wide. Within that stretch it comes nearest at 2.96 eV, where ε is 3.7 + 15i along a, −0.61 + 15i along b and 4.5 + 16i along c.", "The remaining notes are on the crystal's structure and ground state.", "The crystal's relaxation moved far from the starting structure."]}, "run_times": {"this_property": ["r²SCAN single point with independent-particle optics (6 atoms, 540 k-points, 270-point k-mesh for the optics, 83 bands, k·p interpolation between the k-points): 64 s on 4 vCPUs (AMD EPYC)."]}}